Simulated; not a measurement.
{"material": "amorphous SiO₂/largely crystalline HfO₂ with an oxide layer of 75% Lu and 25% Gd", "family": "dipole layers between amorphous silica and largely crystalline hafnia", "design": {"dopant": "Lu", "codopant": "Gd", "share": 25}, "added_cations_1e14_per_cm2": {"Gd": 1.81, "Lu": 5.44}, "method": "Learned potentials made this structure. NEP89 quenched the two films, and PET-MAD relaxed them, and then, with every mass set to 25 u, melted the middle of the stack at 5000 K, held it at 3200 K for 4.5 ps, cooled it to 1400 K in 9 ps and then to 100 K, and relaxed it. r²SCAN in VASP at 420 eV (PAW, Γ point, dipole correction) then relaxed it for up to 12 steps, towards 0.12 eV/Å. Atoms tagged 0 stayed where the potentials put them, and those tagged 2 moved as one body. A threshold shift is the vacuum step of a blank, which is the same stack with a layer of HfO₂, less this stack's. The learned potential is poor for open 4f shells, so it melted Y in place of Gd, and only the DFT relaxation tells the two apart. There Gd is trivalent, with its 4f electrons held in the core, so their levels are left out of the gap. Our DFT code has no PAW file of Eu, Gd or Yb with 4f in the core, so VASP calculated these cells. The undoped ones are our DFT code's.", "check_against_measurements": "This method missed its check: for six elements, differences between mean shifts were 0.32 V off, where 0.25 was allowed and predicting no change gives 0.44. That supports a large change's direction, and not its size. The other quantities are unchecked. Measured with Gd alone, in other stacks: about −0.35 V from a cap of unknown dose, though +0.11 V without the gate's silicon overlayer (Caraveo-Frescas et al., Applied Physics Letters, 2012). No measured shift was compared for Lu.", "limits": "There is no silicon channel, gate metal or fixed charge, and the layer was put at the interface by hand. The potentials have no explicit long-range electrostatics. PET-MAD's energies favour large dipoles more than r²SCAN's do, so it probably exaggerates differences between layers. The slab's free faces can set its gap. The melt's height is fixed by an assumed volume for each oxide, which the added thickness mostly repeats.", "note": "This is one small glass. Its step scatters from glass to glass by 0.6 to 1.2 V, depending on the layer, so only the mean of many is a prediction. A state's shares are of its weight inside VASP's PAW spheres, and another division would give other shares.", "zero_of_the_shifts": "The blank only adds HfO₂ to HfO₂, which should shift nothing, yet its vacuum step lies 0.26 ± 0.05 V from that of the stack with no layer, for an unknown cause. So the zero of these shifts is unsure by about that much, and those from the blank were mostly more negative than the measured ones.", "threshold_shift_of_all_cells_V": {"mean": -0.373, "standard_error": 0.072, "cells": 128, "mean_from_the_stack_with_no_layer": -0.108}, "r2SCAN": {"vacuum_step_hafnia_less_silica_eV": -0.493, "slab_gap_eV": 4.404, "highest_filled_state_shares": {"O": 0.95, "Si": 0.0, "Hf": 0.04, "Lu": 0.01, "Gd": 0.0}, "lowest_empty_state_shares": {"O": 0.16, "Si": 0.0, "Hf": 0.77, "Lu": 0.05, "Gd": 0.02}, "threshold_shift_V": -0.423, "largest_force_left_eV_per_angstrom": 0.082, "dopants": {"Gd": {"effective_coordination_number": 5.21, "oxygen_bond_angstrom": 2.266, "share_of_its_oxygens_on_Si": 0.36, "share_of_its_oxygens_on_Hf": 0.64}, "Lu": {"effective_coordination_number": 4.5, "oxygen_bond_angstrom": 2.147, "share_of_its_oxygens_on_Si": 0.64, "share_of_its_oxygens_on_Hf": 0.45}}, "Si_O_Si_bridges": 39, "oxygens_on_one_Si": 18, "O_O_bonds": 0}, "structure_from_the_learned_potentials": {"cell_angstrom": [10.5, 10.5, 30.0], "elements": "O O O O O O O O O O Si O O Si O Si O Si Si Si O O Si O Si Si O O O O O O O O O Si Si Si Si O O O O Si Si Si Si O O O O O O Si O Si Si Si O Si Si O O O Si O O O O O O O O O Hf O O Hf O O O O Hf Hf O Hf Hf O O O O O O O Hf Hf Hf O O O Hf O O O O Hf O O O O O Hf Hf O O O O Hf O O O Hf Hf O O Hf Hf O O O Hf O Hf O O Hf Hf O Hf O Hf O O O O O Lu O Lu Lu O O O Gd O O O O Lu Gd Lu O Lu O", "tags": "11111101011001100110110011000111111010000000110010101101010001010100000021221212222211112112111112211221111222121222221121212211222221111121221111111111111111111111", "positions_angstrom": [[1.347, 4.647, 11.429], [4.055, 9.064, 11.642], [0.291, 7.092, 10.944], [10.22, 2.615, 11.503], [9.954, 2.608, 15.103], [1.963, 6.848, 15.962], [4.453, 9.65, 7.153], [4.434, 0.931, 12.673], [8.537, 1.467, 6.704], [8.018, 0.831, 15.505], [4.063, 7.701, 10.767], [7.376, 3.233, 5.391], [0.946, 4.693, 7.393], [3.415, 3.654, 15.293], [1.996, 0.242, 13.497], [6.876, 3.673, 9.314], [5.668, 2.308, 6.916], [2.933, 1.445, 13.039], [1.204, 3.062, 10.949], [7.638, 4.477, 6.432], [7.051, 4.832, 10.402], [7.052, 2.131, 9.876], [7.037, 1.801, 6.176], [3.736, 7.984, 9.212], [1.739, 5.946, 14.661], [10.332, 10.224, 9.94], [4.227, 7.091, 6.805], [0.634, 2.072, 6.984], [2.06, 8.692, 7.286], [8.569, 7.335, 14.85], [2.908, 6.698, 11.219], [5.483, 7.001, 11.16], [1.397, 6.776, 13.259], [6.125, 0.106, 10.963], [9.227, 9.961, 11.095], [10.15, 5.696, 7.416], [9.584, 1.015, 15.044], [1.544, 3.213, 7.722], [5.978, 0.838, 9.563], [6.539, 0.26, 5.799], [0.088, 8.867, 9.118], [5.784, 6.479, 8.781], [7.687, 3.846, 7.93], [4.573, 2.698, 8.042], [5.188, 10.084, 12.225], [6.608, 6.407, 10.176], [0.469, 8.68, 7.536], [9.09, 5.178, 6.291], [8.01, 7.208, 10.336], [5.279, 3.87, 8.956], [6.315, 8.994, 16.171], [10.352, 9.984, 6.761], [3.062, 5.015, 14.458], [8.287, 6.103, 15.839], [9.738, 0.863, 8.891], [1.467, 6.224, 11.695], [5.798, 6.813, 7.174], [9.38, 6.301, 10.481], [4.536, 1.378, 8.998], [9.944, 0.983, 7.291], [3.575, 8.362, 7.623], [6.26, 9.541, 13.235], [6.461, 5.6, 6.345], [8.188, 0.252, 18.989], [6.073, 9.755, 7.016], [2.272, 3.384, 16.469], [9.519, 5.755, 8.91], [6.605, 8.215, 6.864], [3.15, 3.108, 7.381], [6.627, 10.364, 8.431], [1.504, 2.949, 9.31], [10.481, 7.232, 7.019], [4.539, 1.327, 22.792], [2.83, 9.522, 17.036], [1.036, 8.048, 24.181], [1.034, 9.302, 22.598], [4.555, 4.381, 19.161], [6.285, 5.464, 23.081], [2.695, 5.35, 20.984], [1.039, 6.577, 22.793], [6.285, 4.089, 24.551], [8.033, 9.304, 22.598], [9.786, 5.465, 23.081], [4.538, 2.797, 24.183], [6.328, 5.317, 21.055], [1.058, 4.169, 20.456], [0.318, 4.007, 16.739], [6.898, 6.326, 16.691], [8.036, 6.58, 22.791], [4.969, 3.727, 15.777], [3.14, 8.237, 19.807], [1.039, 4.051, 22.601], [0.12, 0.085, 15.841], [4.484, 1.321, 19.626], [2.642, 7.756, 17.644], [1.108, 9.098, 20.368], [9.913, 1.216, 19.334], [2.788, 1.649, 24.609], [2.786, 4.09, 24.559], [0.486, 4.917, 14.805], [7.946, 4.119, 20.526], [9.781, 1.65, 24.608], [2.788, 6.9, 24.609], [7.941, 5.104, 18.843], [6.038, 8.109, 20.197], [6.254, 8.071, 17.809], [9.764, 5.401, 20.858], [6.286, 9.34, 24.556], [8.036, 1.332, 22.783], [4.536, 6.579, 22.79], [0.959, 0.003, 18.895], [9.784, 0.214, 23.082], [4.285, 3.073, 20.574], [6.285, 6.898, 24.608], [9.786, 6.9, 24.607], [4.542, 9.303, 22.596], [4.533, 4.052, 22.6], [2.786, 0.214, 23.081], [9.746, 8.024, 20.542], [9.743, 2.891, 20.364], [1.035, 1.327, 22.798], [4.528, 9.781, 20.344], [4.538, 8.048, 24.181], [9.86, 10.482, 20.968], [2.786, 9.341, 24.55], [8.036, 2.798, 24.177], [6.388, 1.222, 18.832], [2.695, 10.377, 21.043], [8.036, 4.056, 22.595], [6.291, 1.647, 24.606], [8.035, 8.049, 24.182], [9.784, 4.092, 24.552], [6.288, 0.212, 23.08], [6.72, 2.572, 17.396], [2.355, 2.724, 20.338], [9.642, 6.524, 19.003], [7.992, 9.119, 20.411], [6.403, 0.036, 20.967], [1.036, 2.8, 24.185], [0.077, 2.255, 17.701], [2.787, 5.462, 23.086], [9.781, 9.342, 24.553], [6.555, 2.711, 20.222], [5.492, 9.905, 18.478], [8.03, 4.637, 15.091], [0.898, 7.664, 18.699], [8.479, 1.359, 11.742], [9.474, 0.322, 13.522], [6.956, 2.722, 15.18], [1.679, 0.752, 16.981], [8.148, 7.962, 18.618], [9.542, 5.811, 16.889], [7.758, 2.674, 13.189], [4.544, 6.413, 20.249], [9.224, 5.309, 11.717], [4.554, 6.873, 17.967], [3.22, 2.363, 14.348], [1.161, 10.486, 10.792], [9.395, 4.085, 13.381], [0.572, 9.527, 12.608], [7.626, 9.243, 14.72], [2.378, 2.342, 11.8], [5.979, 4.61, 17.625], [0.649, 4.875, 18.591]]}, "structure_after_r2SCAN": {"cell_angstrom": [10.5, 10.5, 30.0], "elements": "O O O O O O O O O O Si O O Si O Si O Si Si Si O O Si O Si Si O O O O O O O O O Si Si Si Si O O O O Si Si Si Si O O O O O O Si O Si Si Si O Si Si O O O Si O O O O O O O O O Hf O O Hf O O O O Hf Hf O Hf Hf O O O O O O O Hf Hf Hf O O O Hf O O O O Hf O O O O O Hf Hf O O O O Hf O O O Hf Hf O O Hf Hf O O O Hf O Hf O O Hf Hf O Hf O Hf O O O O O Lu O Lu Lu O O O Gd O O O O Lu Gd Lu O Lu O", "tags": "11111101011001100110110011000111111010000000110010101101010001010100000021221212222211112112111112211221111222121222221121212211222221111121221111111111111111111111", "positions_angstrom": [[1.308, 4.665, 11.382], [4.013, 9.09, 11.623], [0.25, 7.107, 10.874], [10.132, 2.64, 11.449], [9.865, 2.626, 14.973], [1.653, 6.894, 15.898], [4.453, 9.65, 7.153], [4.329, 0.937, 12.742], [8.537, 1.467, 6.704], [7.811, 0.938, 15.387], [4.022, 7.71, 10.778], [7.376, 3.233, 5.391], [0.946, 4.693, 7.393], [3.184, 3.756, 15.226], [1.874, 0.261, 13.541], [6.876, 3.673, 9.314], [5.668, 2.308, 6.916], [2.811, 1.456, 13.055], [1.134, 3.076, 10.935], [7.638, 4.477, 6.432], [7.033, 4.832, 10.407], [7.056, 2.124, 9.848], [7.037, 1.801, 6.176], [3.736, 7.984, 9.212], [1.483, 6.001, 14.592], [10.302, 10.216, 9.946], [4.227, 7.091, 6.805], [0.634, 2.072, 6.984], [2.06, 8.692, 7.286], [8.299, 7.314, 14.766], [2.854, 6.728, 11.234], [5.437, 6.99, 11.161], [1.227, 6.853, 13.196], [6.06, 0.164, 10.99], [9.154, 9.964, 11.051], [10.15, 5.696, 7.416], [9.385, 1.071, 14.956], [1.544, 3.213, 7.722], [5.978, 0.838, 9.563], [6.539, 0.26, 5.799], [0.088, 8.867, 9.118], [5.784, 6.479, 8.781], [7.687, 3.846, 7.93], [4.573, 2.698, 8.042], [5.111, 10.122, 12.238], [6.577, 6.405, 10.188], [0.469, 8.68, 7.536], [9.09, 5.178, 6.291], [7.972, 7.218, 10.313], [5.279, 3.87, 8.956], [6.128, 9.054, 16.078], [10.352, 9.984, 6.761], [2.816, 5.092, 14.362], [7.975, 6.083, 15.745], [9.738, 0.863, 8.891], [1.398, 6.243, 11.655], [5.798, 6.813, 7.174], [9.346, 6.32, 10.461], [4.536, 1.378, 8.998], [9.944, 0.983, 7.291], [3.575, 8.362, 7.623], [6.194, 9.563, 13.223], [6.461, 5.6, 6.345], [7.806, 0.238, 18.818], [6.073, 9.755, 7.016], [2.031, 3.545, 16.394], [9.519, 5.755, 8.91], [6.605, 8.215, 6.864], [3.15, 3.108, 7.381], [6.627, 10.364, 8.431], [1.504, 2.949, 9.31], [10.481, 7.232, 7.019], [4.139, 1.28, 22.608], [2.501, 9.559, 16.967], [0.637, 8.001, 23.998], [0.634, 9.255, 22.415], [4.188, 4.355, 18.961], [5.886, 5.417, 22.898], [2.298, 5.308, 20.823], [0.639, 6.53, 22.61], [5.885, 4.042, 24.368], [7.633, 9.257, 22.415], [9.387, 5.418, 22.898], [4.139, 2.75, 24.0], [5.948, 5.258, 20.882], [0.679, 4.119, 20.308], [0.067, 4.049, 16.653], [6.568, 6.299, 16.57], [7.636, 6.532, 22.608], [4.743, 3.841, 15.666], [2.754, 8.241, 19.672], [0.64, 4.004, 22.418], [-0.172, 0.066, 15.787], [4.108, 1.301, 19.453], [2.304, 7.793, 17.567], [0.714, 9.093, 20.218], [9.522, 1.197, 19.164], [2.389, 1.602, 24.425], [2.386, 4.043, 24.376], [0.224, 4.984, 14.715], [7.585, 4.08, 20.366], [9.382, 1.603, 24.425], [2.389, 6.853, 24.426], [7.604, 5.063, 18.692], [5.688, 8.113, 20.03], [5.918, 8.056, 17.655], [9.382, 5.37, 20.709], [5.886, 9.293, 24.373], [7.637, 1.285, 22.599], [4.137, 6.532, 22.606], [0.557, -0.014, 18.744], [9.384, 0.167, 22.899], [3.913, 3.058, 20.377], [5.886, 6.851, 24.425], [9.387, 6.853, 24.424], [4.143, 9.256, 22.413], [4.134, 4.005, 22.417], [2.386, 0.167, 22.898], [9.358, 8.014, 20.404], [9.362, 2.866, 20.191], [0.636, 1.28, 22.615], [4.141, 9.78, 20.176], [4.138, 8.001, 23.998], [9.472, 10.475, 20.792], [2.387, 9.294, 24.367], [7.637, 2.751, 23.994], [6.007, 1.175, 18.648], [2.302, 10.363, 20.872], [7.637, 4.009, 22.412], [5.891, 1.6, 24.422], [7.636, 8.002, 23.999], [9.385, 4.045, 24.369], [5.889, 0.165, 22.897], [6.365, 2.513, 17.208], [1.996, 2.707, 20.144], [9.297, 6.523, 18.888], [7.609, 9.102, 20.248], [6.011, 0.03, 20.79], [0.637, 2.753, 24.002], [-0.208, 2.29, 17.596], [2.388, 5.415, 22.902], [9.382, 9.294, 24.37], [6.194, 2.702, 19.977], [5.109, 9.869, 18.322], [7.772, 4.602, 14.994], [0.533, 7.669, 18.588], [8.419, 1.348, 11.711], [9.323, 0.34, 13.455], [6.652, 2.728, 15.014], [1.367, 0.756, 16.929], [7.787, 7.934, 18.486], [9.227, 5.8, 16.794], [7.623, 2.666, 13.099], [4.16, 6.393, 20.085], [9.19, 5.356, 11.72], [4.193, 6.92, 17.812], [3.035, 2.426, 14.331], [1.111, 10.462, 10.834], [9.203, 4.098, 13.346], [0.471, 9.48, 12.651], [7.522, 9.28, 14.716], [2.288, 2.33, 11.792], [5.716, 4.554, 17.537], [0.328, 4.906, 18.486]]}, "run_times": ["melt and quench of 2 cells with the learned potential PET-MAD, 64 runs (164 atoms): 4,223 to 5,994 s each on 4 vCPUs (AMD EPYC).", "r²SCAN relaxation in VASP, 128 runs (164 atoms): 2,207 to 19,687 s each on 16 vCPUs (AMD EPYC, Intel Xeon).", "HSE06 single point in VASP, 4 runs (164 atoms): 1,446 to 2,193 s each on 16 vCPUs (AMD EPYC)."]}